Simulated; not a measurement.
{"formula": "Rb3Pb2Br3Cl4", "space_group": "Imm2", "property": "refractive index and optical absorption", "method": {"name": "r²SCAN+rVV10 by independent particles, moved to HSE06's gap, without excitons, local fields, phonons or spin–orbit coupling", "program": "dft", "known_error": "In our tests on 54 crystals with direct gaps over 1.2 eV, it missed the refractive index measured below the gap by 3% on average, while Abbe numbers were about a quarter too high, and absorption near the edge was often only half the measured."}, "notes": ["If p, d or f levels of Pb form a band edge, spin–orbit coupling mixes them, which can shrink the spread between polarisations.", "The onsets share the error of HSE06's gap. In our tests on ten halides of Tl or Pb, HSE06 without spin–orbit coupling missed the measured gap by 0.3 eV on average, either way.", "If this is a halide perovskite, its gap with the coupling is far too narrow: in our tests by 0.5 eV with germanium, and in static cubic cells by 1.1 to 2.1 with tin and 1.5 with lead.", "Coordinates of k are in the reciprocal axes of the conventional cell.", "The remaining notes are on the crystal's structure and ground state.", "Without spin–orbit coupling, the gap in r²SCAN+rVV10 of a halide of Tl or Pb is typically about 10% too narrow.", "With spin–orbit coupling a gap in r²SCAN+rVV10 is usually too narrow, so it needn't be nearer the real one than the gap without."], "caution": "Some of these results are doubtful; see the notes after them.", "structure": {"cell": {"a": 5.846, "b": 26.974, "c": 5.644}, "sites": [["Rb", "2a", 0, 0, 0], ["Rb", "4d", 0, 0.1825, 0.0728], ["Pb", "4d", 0, 0.3898, 0.007], ["Br", "2b", 0, 0.5, 0.0164], ["Br", "4d", 0, 0.1028, 0.5594], ["Cl", "4d", 0, 0.2898, -0.15], ["Cl", "4d", 0, 0.4057, 0.5236]], "relaxed_in": "r²SCAN+rVV10", "starting_structure": "a calculated one from the Alexandria database"}, "values": {"refractive_index_at_long_wavelengths": 1.88, "electronic_permittivity": 3.54, "refractive_index_at_589_nm": 1.98, "refractive_index_at_589_nm_by_polarisation": {"along a": 2.08, "along b": 1.94, "along c": 1.91}, "birefringence_at_long_wavelengths": 0.11, "birefringence_at_589_nm": 0.165, "abbe_number": 11, "onset_of_direct_absorption_at_1_per_μm_eV": 3.08, "onset_above_band_gap_eV": 0.0, "onset_of_direct_absorption_at_10_per_μm_eV": 3.55, "direct_absorption_at_589_nm_per_μm": 0, "efficiency_of_an_ideal_solar_cell_0.5_μm_thick_by_direct_absorption_percent": 3.7}, "ground_state": {"method": "r²SCAN+rVV10", "program": "dft", "energy_above_hull_meV_per_atom": 77, "magnetic_order": "none"}, "notes_on_the_results": {"notes": ["Every transition is moved up by 0.33 eV, which makes the least direct gap 3.08 eV, as in HSE06. That is also its band gap.", "The transition across r²SCAN+rVV10's least direct gap, at the zone-boundary point k = (0.5, 0.5, 0.5), is allowed: its Kane energy 2|p|²/m is 4.38 eV, as a mean over polarisations (13 along a, 0.00 along b and 0.00 along c).", "Some polarisation reaches 1 per μm at 3.08 eV, and at 3.48 eV all of them do, a spread of 0.40 eV. By axis, it is first reached at 3.08 eV along a, 3.48 eV along b and 3.38 eV along c.", "Up to 10 eV, the mean ε₂, smoothed by 0.1 eV, has peaks of 3.8 at 4.9 eV, 3.4 at 5.7 eV and 2.7 at 8.8 eV.", "Sunlight (AM1.5G) offers 1.5 mA/cm² above the band gap of 3.08 eV, of which a film 500 nm thick on a mirror, with no reflection at its front, absorbs 1.5. With only the radiative loss of a perfect absorber with that gap, a film's efficiency would be 3.7%.", "Spin–orbit coupling, which is left out, narrows the least direct gap by 0.90 eV, and may move the onsets by as much. The Abbe number would be lower, with the edge so near to blue light. A solar cell's efficiency could be far from this one.", "The remaining notes are on the crystal's structure and ground state.", "The crystal's relaxation moved far from the starting structure."]}, "run_times": {"this_property": ["HSE06 single point with band energies (12 atoms, 25 k-points, bands at 3 k-points): 20 s on 16 vCPUs (Intel Xeon).", "r²SCAN+rVV10 single point with independent-particle optics (12 atoms, 48 k-points, 24-point k-mesh for the optics, 128 bands, k·p interpolation between the k-points): 85 s on 4 vCPUs (Intel Xeon).", "r²SCAN+rVV10 single point with independent-particle optics (12 atoms, 48 k-points, 1 k-point for the optics, 30 empty bands): 76 s on 4 vCPUs (Intel Xeon).", "Together these used 16 vCPU-minutes."]}}